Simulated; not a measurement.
{"formula": "Ti2MoS4", "space_group": "C2/m", "property": "relaxed structure and formation energy", "method": {"name": "r²SCAN", "program": "dft", "known_error": "On compounds other than oxides and halides in our tests, it missed measured formation enthalpies by 0.06 eV per atom and volumes by 1.6% on average. Its competing phases and elements may have used any of our builds. Put on one zero, their energies agreed within 0.13 meV per atom in nine of ten, but about one magnetic run in fifty ended in another state."}, "notes": ["A learned potential took the relaxation's first steps, and DFT finished it. No distortion of lower symmetry was looked for, except any that an order of spins or orbitals brings, so the crystal may be unstable against one.", "The hull is built from a list of measured and predicted phases of these elements, in the same method. Most of those were relaxed by a learned potential and then loosely by DFT, which in a few left the potential's cell as it was.", "In our tests the cohesive energies of 22 transition metals missed by 0.4 eV per atom on average, and a compound carries its elements' errors in proportion.", "The states at the Fermi level are averaged over about 0.1 eV.", "A label such as S1 counts that element's sites, in the structure's order.", "The formation energy is relative to ω-Ti (lower in r²SCAN than its usual form), bcc Mo and orthorhombic S₈.", "Our list of phases has no other structure of this formula, so none was compared.", "Without a U, r²SCAN can turn an insulating sulfide or selenide with moments into a metal, as r²SCAN did GaV₄S₈ in our tests, though most such metals had no gap in HSE06 either.", "r²SCAN can give a metal moments that are too large, or that the real one lacks, and can choose the wrong order."], "caution": "Some of these results are doubtful; see the notes after them.", "values": {"formation_energy_eV_per_atom": -1.307, "energy_above_hull_meV_per_atom": 81, "cohesive_energy_eV_per_atom": 5.14, "band_gap_eV": 0.0, "states_at_fermi_level_per_eV_per_atom": 0.33, "unenhanced_sommerfeld_coefficient_mJ_per_K2_per_mol_of_atoms": 0.79, "density_g_per_cm3": 4.42, "volume_Å3_per_atom": 17.15, "magnetic_order": "antiferromagnetic", "kind_of_order_is_decided_in_this_method": true, "net_moment_μB_per_formula_unit": 0.0, "dimensions_of_bonding": 3, "is_polar": false, "nearest_neighbours_Å": {"Ti–S": 2.4, "Mo–S": 2.45}, "neighbours": {"Ti": "6 S at 2.40 to 2.60 Å, 1 Mo at 3.00 Å and 2 Ti at 3.08 Å [TiS₆ octahedron, angles 80 to 100°]", "Mo": "6 S (2 at 2.45 and 4 at 2.50 Å), 2 Ti at 3.00 Å and 2 Mo at 3.35 Å [MoS₆ octahedron, angles 84 to 96°]", "S1": "3 Ti (2 at 2.40 and 1 at 2.41 Å) and 1 Mo at 2.45 Å", "S2": "2 Mo at 2.50 Å and 3 Ti (2 at 2.55 and 1 at 2.60 Å)"}, "lowest_mixture_of_other_formulas": [{"formula": "Ti3S4", "space_group": "P6_3/m", "share_of_atoms": 0.667, "formation_energy_eV_per_atom": -1.663, "structure_is_by_analogy": true}, {"formula": "MoS2", "space_group": "P6_3/mmc", "share_of_atoms": 0.286, "formation_energy_eV_per_atom": -0.977, "structure_is_from": "the Materials Project"}, {"formula": "Mo", "share_of_atoms": 0.048}], "energy_above_that_mixture_meV_per_atom": 81}, "structure": {"cell": {"a": 13.282, "b": 3.353, "c": 6.166, "beta": 119.02}, "sites": [["Ti", "4i", 0.2571, 0, 0.217], ["Mo", "2a", 0, 0, 0], ["S", "4i", 0.1142, 0, 0.7845], ["S", "4i", 0.365, 0, 0.6994]], "relaxed_in": "r²SCAN", "before_relaxation": {"source": "a calculated one from the Open Quantum Materials Database", "space_group": "C2/m", "cell": {"a": 13.396, "b": 3.244, "c": 5.984, "beta": 116.4}, "sites": [["Ti", "4i", 0.2546, 0, 0.2369], ["Mo", "2a", 0, 0, 0], ["S", "4i", 0.1201, 0, 0.7963], ["S", "4i", 0.3724, 0, 0.6986]]}}, "notes_on_the_results": {"notes": ["Through its 6 S, Ti shares a face with 1 Mo, edges with 6 Ti, and corners with 6 Mo. Through its 6 S, Mo shares faces with 2 Ti, edges with 2 Mo, and corners with 12 Ti.", "In its magnetic order, a distortion strains the crystal by up to 0.2% and shifts atoms by up to 0.04 Å, which is averaged out in the structure that is given. Before that averaging, half of Ti has 6 S at 2.39 to 2.60 Å and half has 6 S at 2.39 to 2.60 Å."]}, "run_times": {"relaxation_and_ground_state": ["The learned potential PET-MAD, first guess at the structure, which DFT may not use (7 atoms): 10 s on 4 vCPUs (AMD EPYC).", "r²SCAN single point, 8 runs (7 atoms): from 7 s to 18 s (both of those: 80 k-points, spin-polarised) on 4 vCPUs, summing to 87 s.", "r²SCAN single point, 27 runs (spin-polarised): from 4 s (7 atoms, 432 k-points, light settings) to 3.0 min (28 atoms, 144 k-points, light settings) on 16 vCPUs (AMD EPYC), summing to 11 min.", "r²SCAN relaxation, 6 runs (spin-polarised): from 9 s (7 atoms, 384 k-points, 7 steps) to 2.3 min (28 atoms, 100 k-points, 8 steps) on 16 vCPUs, summing to 6.3 min.", "r²SCAN single point with band energies (28 atoms, 224 k-points, bands at 250 k-points, spin-polarised): 1.8 min on 16 vCPUs (AMD EPYC).", "Together these used 5.1 vCPU-hours."]}}